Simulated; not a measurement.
{"material": "amorphous SiO₂/largely crystalline HfO₂ with an oxide layer of 50% Ge and 50% Nb", "family": "dipole layers between amorphous silica and largely crystalline hafnia", "design": {"dopant": "Nb", "codopant": "Ge", "share": 50}, "added_cations_1e14_per_cm2": {"Ge": 3.63, "Nb": 3.63}, "method": "Learned potentials made this structure. NEP89 quenched the two films, and PET-MAD relaxed them, and then, with every mass set to 25 u, melted the middle of the stack at 5000 K, held it at 3200 K for 4.5 ps, cooled it to 1400 K in 9 ps and then to 100 K, and relaxed it. r²SCAN at 500 eV (PAW, Γ point, dipole correction) then relaxed it for up to 12 steps, towards 0.12 eV/Å. Atoms tagged 0 stayed where the potentials put them, and those tagged 2 moved as one body. The undoped stacks' and crystalline oxides' values were calculated beforehand in the DFT code, with the same PAW files. A threshold shift is the vacuum step of a blank, which is the same stack with a layer of HfO₂, less this stack's.", "check_against_measurements": "This method missed its check: for six elements, differences between mean shifts were 0.32 V off, where 0.25 was allowed and predicting no change gives 0.44. That supports a large change's direction, and not its size. The other quantities are unchecked. No measured shift was compared for Ge. No measured shift was compared for Nb.", "limits": "There is no silicon channel, gate metal or fixed charge, and the layer was put at the interface by hand. The potentials have no explicit long-range electrostatics. PET-MAD's energies favour large dipoles more than r²SCAN's do, so it probably exaggerates differences between layers. The slab's free faces can set its gap. The melt's height is fixed by an assumed volume for each oxide, which the added thickness mostly repeats.", "note": "This is one small glass. Its step scatters from glass to glass by 0.6 to 1.2 V, depending on the layer, so only the mean of many is a prediction. A state's shares are as the DFT code divides it among the atoms, and another division would give other shares.", "zero_of_the_shifts": "The blank only adds HfO₂ to HfO₂, which should shift nothing, yet its vacuum step lies 0.26 ± 0.05 V from that of the stack with no layer, for an unknown cause. So the zero of these shifts is unsure by about that much, and those from the blank were mostly more negative than the measured ones. This layer's mean shift is negative from the blank and positive from the stack with no layer, so the calculation doesn't show which way it moves a threshold.", "threshold_shift_of_all_cells_V": {"mean": -0.135, "standard_error": 0.064, "cells": 125, "mean_from_the_stack_with_no_layer": 0.124}, "r2SCAN": {"vacuum_step_hafnia_less_silica_eV": -1.153, "slab_gap_eV": 3.657, "highest_filled_state_shares": {"O": 0.95, "Si": 0.0, "Hf": 0.04, "Ge": 0.0, "Nb": 0.0}, "lowest_empty_state_shares": {"O": 0.33, "Si": 0.0, "Hf": 0.04, "Ge": 0.01, "Nb": 0.62}, "threshold_shift_V": 0.203, "largest_force_left_eV_per_angstrom": 0.095, "dopants": {"Ge": {"effective_coordination_number": 3.99, "oxygen_bond_angstrom": 1.749, "share_of_its_oxygens_on_Si": 0.29, "share_of_its_oxygens_on_Hf": 0.21}, "Nb": {"effective_coordination_number": 4.49, "oxygen_bond_angstrom": 1.903, "share_of_its_oxygens_on_Si": 0.0, "share_of_its_oxygens_on_Hf": 0.61}}, "Si_O_Si_bridges": 46, "oxygens_on_one_Si": 4, "O_O_bonds": 0}, "structure_from_the_learned_potentials": {"cell_angstrom": [10.5, 10.5, 30.0], "elements": "O O O O Si O O Si O O O Si O O Si O O Si O O O O O O O O O O Si O Si O Si O O Si O Si O O O O Si O Si O O Si O O Si Si Si O O Si O O O O O Si Si O Si Si O Si Si Si O O O O O O O O O O Hf Hf Hf Hf Hf O Hf O O Hf Hf O O O O O O O O Hf O O O Hf Hf O Hf O O Hf Hf O Hf O O Hf O O O O O O Hf O O Hf Hf Hf O O Hf Hf Hf O Hf O O O O O O O O O O O Ge O O O Nb O Ge O O Ge Nb O O O O O Nb O Nb O O Ge O O", "tags": "01000010101100001000110010110110011101110110101010101000111111100011011021212121222121112212122222112212122111122221211112211211211122221111122111111111111111111111111111", "positions_angstrom": [[1.927, 1.31, 7.881], [8.05, 8.521, 12.228], [3.949, 4.829, 6.109], [0.362, 1.265, 5.76], [1.901, 1.433, 6.248], [4.692, 8.739, 5.625], [6.453, 6.572, 12.361], [2.369, 4.428, 6.239], [0.791, 1.392, 12.416], [0.579, 6.617, 7.683], [0.984, 6.554, 11.827], [5.399, 5.537, 11.701], [9.398, 4.539, 7.46], [5.057, 4.369, 8.31], [8.849, 8.543, 6.305], [2.846, 0.21, 5.733], [0.647, 9.189, 12.228], [0.757, 1.27, 8.997], [10.086, 7.746, 5.584], [2.122, 8.178, 6.104], [9.103, 0.381, 11.942], [9.012, 5.884, 12.012], [7.41, 8.107, 5.672], [7.438, 3.297, 8.686], [5.549, 2.522, 10.327], [5.612, 6.641, 6.919], [4.978, 8.28, 10.082], [2.415, 8.232, 10.506], [5.364, 5.053, 6.879], [0.444, 4.018, 12.09], [3.712, 1.496, 12.79], [6.166, 9.104, 7.743], [8.04, 3.655, 7.209], [2.804, 2.778, 12.321], [10.469, 5.147, 9.787], [8.798, 8.242, 9.436], [9.86, 1.13, 8.192], [0.17, 0.128, 11.673], [4.016, 0.71, 11.412], [1.096, 2.527, 10.036], [2.357, 2.89, 5.686], [8.161, 9.66, 9.872], [7.852, 6.984, 11.687], [6.804, 4.389, 6.398], [1.309, 2.723, 11.662], [1.598, 4.3, 7.695], [3.077, 0.355, 13.747], [5.981, 8.136, 6.436], [5.133, 1.973, 13.458], [1.528, 5.65, 5.485], [5.406, 0.957, 10.648], [9.491, 1.085, 6.605], [6.071, 3.74, 9.426], [8.904, 10.156, 6.154], [3.611, 9.394, 7.931], [0.962, 7.053, 6.166], [4.116, 8.438, 12.58], [10.272, 8.016, 10.055], [7.842, 7.09, 10.058], [0.651, 0.08, 10.102], [6.29, 4.884, 10.53], [7.901, 9.951, 11.445], [3.835, 7.809, 11.13], [8.875, 8.168, 7.879], [4.966, 9.235, 8.822], [0.256, 5.11, 8.198], [4.041, 6.215, 11.151], [10.446, 5.386, 11.4], [3.306, 9.262, 6.332], [0.95, 8.015, 11.146], [5.292, 0.251, 9.247], [8.444, 2.309, 6.385], [2.529, 6.54, 24.453], [2.429, 0.158, 20.839], [2.525, 1.291, 24.456], [2.369, 5.331, 20.85], [6.027, 8.98, 24.512], [3.91, 0.685, 16.2], [4.274, 1.33, 22.502], [9.43, 7.974, 20.71], [9.527, 5.169, 22.982], [4.277, 2.584, 24.086], [0.778, 7.832, 24.084], [7.735, 1.073, 17.028], [7.776, 7.833, 24.083], [2.43, 9.085, 17.142], [7.735, 6.872, 20.443], [9.64, 0.2, 20.898], [7.776, 1.333, 22.501], [0.777, 2.582, 24.084], [0.725, 1.636, 20.444], [2.528, 8.981, 24.515], [6.014, 5.45, 20.853], [0.778, 4.054, 22.696], [0.773, 1.332, 22.5], [2.527, 3.732, 24.513], [9.526, 6.537, 24.454], [7.774, 6.583, 22.499], [9.557, 2.055, 16.684], [0.771, 6.741, 20.398], [6.025, 6.54, 24.454], [9.527, 3.728, 24.507], [8.246, 0.406, 18.83], [2.529, 10.419, 22.987], [9.6, 9.395, 19.323], [6.027, 1.291, 24.456], [6.027, 5.169, 22.983], [8.423, 8.179, 18.209], [9.596, 5.411, 20.796], [6.03, 4.298, 19.121], [4.345, 1.435, 20.35], [7.776, 9.306, 22.696], [6.027, 10.42, 22.986], [9.528, 8.977, 24.507], [6.028, 3.731, 24.51], [7.668, 1.605, 20.393], [4.275, 6.581, 22.497], [0.741, 8.281, 19.008], [7.076, 4.125, 14.504], [2.571, 2.672, 20.449], [4.24, 8.264, 18.596], [4.277, 4.054, 22.696], [4.276, 7.831, 24.084], [0.888, 0.254, 15.824], [2.627, 7.858, 20.617], [7.777, 2.584, 24.084], [2.482, 9.32, 19.237], [2.478, 4.233, 19.174], [4.277, 9.304, 22.697], [9.449, 2.738, 20.558], [9.446, 4.222, 19.059], [4.45, 6.948, 20.34], [9.528, 10.419, 22.984], [0.781, 9.305, 22.697], [2.527, 5.169, 22.983], [7.776, 4.056, 22.695], [6.022, 0.315, 20.845], [9.074, 4.643, 16.912], [4.34, 2.964, 18.517], [6.146, 7.963, 20.391], [8.452, 10.016, 15.979], [9.527, 1.287, 24.456], [0.776, 6.58, 22.499], [6.145, 4.891, 17.083], [10.359, 8.007, 16.145], [4.638, 8.833, 15.335], [5.461, 3.579, 14.073], [6.165, 2.155, 16.414], [4.198, 5.422, 18.997], [7.756, 7.062, 15.698], [0.776, 1.625, 17.101], [6.553, 0.3, 11.592], [3.519, 9.178, 14.023], [3.895, 0.301, 18.716], [0.74, 0.36, 18.701], [8.656, 8.362, 16.464], [4.301, 2.398, 16.658], [4.855, 4.568, 12.823], [4.242, 3.732, 15.327], [2.027, 8.387, 14.477], [2.233, 2.779, 16.812], [7.675, 2.909, 18.674], [7.585, 5.187, 16.051], [0.79, 5.409, 18.834], [4.574, 9.528, 17.134], [6.245, 10.121, 17.348], [0.661, 2.924, 18.771], [1.233, 9.022, 15.88], [5.927, 2.78, 20.5], [7.761, 5.479, 19.015]]}, "structure_after_r2SCAN": {"cell_angstrom": [10.5, 10.5, 30.0], "elements": "O O O O Si O O Si O O O Si O O Si O O Si O O O O O O O O O O Si O Si O Si O O Si O Si O O O O Si O Si O O Si O O Si Si Si O O Si O O O O O Si Si O Si Si O Si Si Si O O O O O O O O O O Hf Hf Hf Hf Hf O Hf O O Hf Hf O O O O O O O O Hf O O O Hf Hf O Hf O O Hf Hf O Hf O O Hf O O O O O O Hf O O Hf Hf Hf O O Hf Hf Hf O Hf O O O O O O O O O O O Ge O O O Nb O Ge O O Ge Nb O O O O O Nb O Nb O O Ge O O", "tags": "01000010101100001000110010110110011101110110101010101000111111100011011021212121222121112212122222112212122111122221211112211211211122221111122111111111111111111111111111", "positions_angstrom": [[1.927, 1.31, 7.881], [8.019, 8.504, 12.207], [3.949, 4.829, 6.109], [0.362, 1.265, 5.76], [1.901, 1.433, 6.248], [4.692, 8.739, 5.625], [6.43, 6.563, 12.386], [2.369, 4.428, 6.239], [0.757, 1.386, 12.411], [0.579, 6.617, 7.683], [0.934, 6.546, 11.846], [5.36, 5.511, 11.784], [9.398, 4.539, 7.46], [5.057, 4.369, 8.31], [8.849, 8.543, 6.305], [2.846, 0.21, 5.733], [0.647, 9.184, 12.213], [0.757, 1.27, 8.997], [10.086, 7.746, 5.584], [2.122, 8.178, 6.104], [9.092, 0.353, 11.925], [8.964, 5.852, 11.975], [7.41, 8.107, 5.672], [7.438, 3.297, 8.686], [5.503, 2.503, 10.313], [5.612, 6.641, 6.919], [4.919, 8.361, 10.161], [2.374, 8.18, 10.486], [5.364, 5.053, 6.879], [0.413, 4.003, 12.085], [3.645, 1.449, 12.824], [6.166, 9.104, 7.743], [8.04, 3.655, 7.209], [2.776, 2.75, 12.317], [10.47, 5.144, 9.783], [8.755, 8.234, 9.436], [9.86, 1.13, 8.192], [0.158, 0.117, 11.659], [4.004, 0.663, 11.46], [1.087, 2.524, 10.034], [2.357, 2.89, 5.686], [8.114, 9.651, 9.863], [7.812, 6.965, 11.675], [6.804, 4.389, 6.398], [1.282, 2.714, 11.662], [1.598, 4.3, 7.695], [2.968, 0.355, 13.805], [5.981, 8.136, 6.436], [5.031, 1.966, 13.526], [1.528, 5.65, 5.485], [5.375, 0.944, 10.663], [9.491, 1.085, 6.605], [6.058, 3.729, 9.441], [8.904, 10.156, 6.154], [3.611, 9.394, 7.931], [0.962, 7.053, 6.166], [3.848, 8.39, 12.718], [10.221, 8.007, 10.068], [7.785, 7.08, 10.041], [0.653, 0.074, 10.094], [6.226, 4.833, 10.6], [7.873, 9.942, 11.44], [3.775, 7.824, 11.198], [8.875, 8.168, 7.879], [4.966, 9.235, 8.822], [0.256, 5.11, 8.198], [4.039, 6.235, 11.205], [10.413, 5.372, 11.399], [3.306, 9.262, 6.332], [0.914, 7.996, 11.142], [5.28, 0.253, 9.25], [8.444, 2.309, 6.385], [1.999, 6.47, 24.792], [1.906, 0.07, 21.159], [1.995, 1.221, 24.795], [1.852, 5.263, 21.196], [5.497, 8.91, 24.85], [3.399, 0.614, 16.489], [3.744, 1.26, 22.84], [8.887, 7.897, 21.004], [8.998, 5.099, 23.32], [3.747, 2.513, 24.425], [0.248, 7.762, 24.422], [7.21, 1.008, 17.354], [7.246, 7.763, 24.422], [1.941, 8.959, 17.398], [7.208, 6.766, 20.801], [9.124, 0.12, 21.226], [7.246, 1.263, 22.84], [0.247, 2.512, 24.423], [0.215, 1.544, 20.764], [1.998, 8.91, 24.854], [5.49, 5.363, 21.179], [0.249, 3.984, 23.034], [0.243, 1.261, 22.838], [1.998, 3.662, 24.852], [8.996, 6.467, 24.792], [7.244, 6.512, 22.838], [9.031, 1.991, 17.024], [0.25, 6.677, 20.732], [5.495, 6.469, 24.792], [8.997, 3.658, 24.846], [7.702, 0.324, 19.158], [2.0, 10.349, 23.326], [9.087, 9.319, 19.629], [5.497, 1.22, 24.795], [5.497, 5.099, 23.321], [8.017, 8.136, 18.405], [9.068, 5.335, 21.14], [5.495, 4.228, 19.404], [3.806, 1.328, 20.67], [7.247, 9.236, 23.034], [5.497, 10.349, 23.325], [8.998, 8.907, 24.846], [5.498, 3.661, 24.849], [7.135, 1.525, 20.713], [3.745, 6.51, 22.835], [0.232, 8.205, 19.337], [6.728, 4.049, 14.882], [2.072, 2.596, 20.786], [3.727, 8.199, 18.916], [3.747, 3.983, 23.035], [3.747, 7.761, 24.422], [0.405, 0.21, 16.128], [2.109, 7.792, 20.936], [7.248, 2.513, 24.423], [1.975, 9.235, 19.527], [1.974, 4.167, 19.527], [3.747, 9.234, 23.036], [8.938, 2.65, 20.861], [8.936, 4.147, 19.392], [3.934, 6.889, 20.674], [8.999, 10.348, 23.323], [0.251, 9.235, 23.036], [1.998, 5.098, 23.322], [7.247, 3.985, 23.033], [5.496, 0.241, 21.184], [8.602, 4.604, 17.286], [3.762, 2.949, 18.718], [5.639, 7.886, 20.725], [7.948, 9.992, 16.258], [8.997, 1.216, 24.795], [0.246, 6.51, 22.838], [5.64, 4.854, 17.382], [9.917, 7.984, 16.239], [4.195, 8.782, 15.569], [5.17, 3.549, 14.252], [5.621, 2.083, 16.763], [3.676, 5.371, 19.339], [7.307, 7.011, 15.965], [0.261, 1.581, 17.396], [6.537, 0.308, 11.602], [3.205, 9.152, 14.159], [3.372, 0.226, 19.019], [0.224, 0.287, 19.003], [8.235, 8.329, 16.672], [3.753, 2.366, 16.855], [4.798, 4.615, 12.964], [3.834, 3.588, 15.391], [1.639, 8.509, 14.617], [1.687, 2.72, 16.974], [7.152, 2.833, 19.001], [7.131, 5.158, 16.408], [0.275, 5.338, 19.189], [4.06, 9.439, 17.396], [5.718, 10.043, 17.637], [0.197, 2.848, 19.085], [0.816, 8.997, 16.069], [5.358, 2.687, 20.753], [7.241, 5.398, 19.349]]}, "run_times": ["melt and quench of 2 cells with the learned potential PET-MAD, 64 runs (170 atoms): 2,487 to 5,472 s each on 4 vCPUs (AMD EPYC, Intel Xeon).", "r²SCAN relaxation, 128 runs (170 atoms): 121 to 1,749 s each on 16 vCPUs (AMD EPYC, Intel Xeon).", "HSE06 single point, 4 runs (170 atoms): 461 to 986 s each on 16 vCPUs (AMD EPYC, Intel Xeon)."]}